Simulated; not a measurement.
{"formula": "CaCO3", "space_group": "Pnma", "property": "point defect", "of": {"defect": "Li on Ca's site"}, "method": {"name": "r²SCAN supercell at one k-point, searched from several starting structures in PBEsol, corrected for its size, and set against HSE06's band edges", "program": "VASP 6.6.1, with our DFT code for the band edges and the permittivity, and pydefect 0.10.1 for the correction", "known_error": "Twenty-four acceptors' levels were 0.26 eV from measured ones on average, and mostly too deep, and localised holes were up to 0.8 eV too deep; formation energies were 0.5 eV off for Schottky and Frenkel pairs, nearly all in halides, and a like calculation of neutral oxygen vacancies was 0.8 eV off."}, "notes": ["Charges from +1 to −1 were calculated, in a supercell of 80 atoms whose images lie 9.9 Å apart. There, at one mean-value k-point, away from Γ, VASP relaxed eleven defect structures with PBEsol, and then, with r²SCAN, the best at each charge that the defect held. A relaxation stops, often at its first step in the second functional, once it is predicted to gain under 4 meV more in the first or 8 meV in the second, and that gain is counted. One that runs out of steps may have up to 50 meV left. The size correction (after Kumagai and Oba) uses a static permittivity of 6.9 to 12.1 by axis.", "The remaining notes are on the crystal's structure and ground state.", "The gap in r²SCAN is typically 20 to 30% too narrow, by our tests."], "caution": "Some of these results are doubtful; see the notes after them.", "values": {"host_band_gap_eV": 6.22, "stable_charges": [0, -1], "further_charges_may_be_stable": true, "transition_levels": [{"charges": "0/-1", "above_valence_band_eV": 1.72, "below_conduction_band_eV": 4.5, "kind": "hole localised at the defect"}], "formation_energy_with_fermi_level_at_valence_band_top_eV": {"0": 1.48, "-1": 3.2}, "formation_energy_with_fermi_level_in_mid_gap_eV": 0.09, "growth_for_these_energies": {"favours_the_defect": "most", "chemical_potentials_from_elements_at_0_K_eV": {"Li": -3.47, "Ca": -6.97}, "in_equilibrium_with": ["O₂ gas at 1000 K and 1 bar", "solid CO₂ from the Materials Project", "solid Li₂CO₃ from the Materials Project"]}, "unpaired_electrons": {"0": 1, "-1": 0}, "capture_of_a_carrier": {"charge_before": 0, "captures": "electron", "zero_phonon_line_eV": 4.5, "relaxation_energy_eV": 1.28, "mean_phonon_energy_meV": 77, "huang_rhys_factor": null, "classical_barrier_to_nonradiative_capture_eV": 2.02, "emission_peak_if_radiative_eV": 3.22, "emission_width_at_300_K_eV": 0.78}}, "structure": {"cell": {"a": 5.694, "b": 4.956, "c": 7.945}, "sites": [["Ca", "4c", 0.2404, 0.25, 0.0848], ["C", "4c", 0.0866, 0.25, 0.7377], ["O", "4c", 0.0972, 0.25, 0.5769], ["O", "8d", 0.0884, 0.0258, 0.8195]], "relaxed_in": "r²SCAN", "starting_structure": "a measured one from the Crystallography Open Database"}, "ground_state": {"method": "r²SCAN", "program": "our DFT code", "energy_above_hull_meV_per_atom": 0, "magnetic_order": "none"}, "notes_on_the_results": {"notes": ["Aligned by the mean electrostatic potential, HSE06's valence-band top lies 0.87 eV below r²SCAN's, and its conduction-band bottom 0.48 eV above r²SCAN's, whose gap is 4.86 eV with the supercell's settings. Unless it is said below, a deep level stays put while those edges move, so its depth changes by that edge's shift.", "At the level (0/−1) the hole is localised on and around one O (one with 1 C, 2 Ca and 1 Li neighbours). Its energy is taken from the orbital that it empties, in the distorted cell with that orbital filled, since r²SCAN would spread it out, and moves with the valence-band top from r²SCAN to HSE06. It isn't known whether the defect can turn positive, since no starting structure put a second hole into the first one's distortion.", "At a charge of −1, it has 5 O at 2.05 to 2.70 Å and 2 C at 2.68 to 2.72 Å, where Ca had 9 O at 2.40 to 2.65 Å and 3 C at 2.89 to 2.93 Å (of which 1 C is now 3.41 Å away and 4 O are now 2.94 to 3.11 Å away), and lies 0.6 Å off the site. At a charge of 0 the defect has the localised hole. 48% of its orbital is on one O, with 46% in all on two more O nearby. The first O's bond to C, of 1.29 Å, hardly changes, its bond to Li, of 2.07 Å, lengthens by 1.01 Å, and its 2 bonds to Ca, of 2.43 to 2.64 Å, lengthen by between 0.08 and 0.19 Å. The O moves 0.25 Å relative to those neighbours.", "At a charge of 0 the defect can capture an electron from the conduction-band bottom, which frees 4.50 eV. The atoms then move, by 4.1 amu^½ Å in mass-weighted distance, and give 1.28 eV to phonons, so the emission peaks at 3.22 eV. Of that relaxation, 0.50 eV is the correction for the cell's size, mostly for the ions' polarisation beyond it. The motion and its forces are only those within the cell. By the forces that set off that motion, the phonons' mean energy is 77 meV, and so the Huang–Rhys factor is 17. That makes the band 0.74 eV wide at half its height in the cold, and 0.78 eV at 300 K. The two states' parabolas cross 2.0 eV up, which is the classical barrier to capture without light. Any error in HSE06's gap passes into these energies. Stiff modes rule the phonons' mean energy, and far softer ones the atoms' motion, so that Huang–Rhys factor can't be trusted. The electron is taken from its band's edge, though by this method it first traps itself in this crystal, by 1.18 eV, which would lower the zero-phonon line by as much. In our tests in GaN, this method's emission peaks were 0.15 to 0.9 eV too low.", "By this method a hole also traps itself in the perfect crystal, by 0.82 eV, so no more than the rest of its depth binds it to the defect.", "O₂ is taken as no richer than at 1000 K and 1 bar, and all else is at 0 K. With the Fermi level less than 3.01 eV below the conduction-band bottom its energy is below zero, so it would form until it had pushed the Fermi level back.", "Only the nearest neighbours are listed, so longer bonds may be left out. HSE06 often makes so wide a gap too narrow, by a few tenths of an eV or, in the widest, by over 2 eV, so levels may lie further from one edge or both than is given, and one just inside the true gap may be missed. The edges' error also passes into the formation energies of charged states, and of those with a shallow or localised carrier."]}, "run_times": {"this_property": ["Our DFT code, r²SCAN single point (20 atoms, 54 k-points): 15 s on 4 vCPUs (Intel Xeon).", "Our DFT code, HSE06 single point with band energies (20 atoms, 24 k-points, bands at 1 k-point): 47 s on 16 vCPUs (Intel Xeon).", "Our DFT code, r²SCAN single point with band energies (20 atoms, 90 k-points, bands at 4 k-points): 27 s on 4 vCPUs (Intel Xeon).", "Our DFT code, r²SCAN DFPT Γ-point phonons, permittivity and Born charges with their ground state (20 atoms, 54 k-points, further k-points of its own for the field's response): 48 s on 16 vCPUs (Intel Xeon).", "pydefect, finite-size charge corrections, 19 runs: 2 to 5 s each on 4 vCPUs, summing to 54 s.", "Its runs, timed or not, include those on the perfect crystal, and any on an element, but not those behind its hull of competing phases."]}}